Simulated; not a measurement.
{"formula": "BiMnCrO6", "space_group": "P4_2nm", "property": "magnetic ground state among collinear orders", "method": {"name": "r²SCAN+U (U = 1.7 eV on Mn and 1 eV on Cr)", "program": "dft", "known_error": "On oxides and halides with a U in our tests, it told rightly whether a magnet has a net moment or is an antiferromagnet in 158 of 184, missed measured ordered moments by 0.3 μB on average, and gave an order to 10 of 11 that really have none. Its competing phases and elements may have used any of our builds. Put on one zero, their energies agreed within 0.13 meV per atom in nine of ten, but about one magnetic run in fifty ended in another state."}, "notes": ["The moments are spins alone, and a site's is that within a sphere whose radius is about 0.4 of its atom's shortest bond.", "The values with spin–orbit coupling rest on a further run, with no atom moved and the spins started along c. All the others leave it out.", "In our tests on oxides, the gap in r²SCAN with a U missed measured ones by 0.5 eV on average, and was about as often too wide as too narrow."], "caution": "Some of these results are doubtful; see the notes after them.", "structure": {"cell": {"a": 4.617, "c": 9.213}, "sites": [["Bi", "2a", 0, 0, 0], ["Mn", "2a", 0, 0, 0.3343], ["Cr", "2a", 0, 0, 0.6671], ["O", "4c", 0.1794, 0.1794, 0.4957], ["O", "4c", 0.1964, 0.1964, 0.18], ["O", "4c", 0.2059, 0.2059, 0.8256]], "relaxed_in": "r²SCAN+U (U = 1.7 eV on Mn and 1 eV on Cr)", "starting_structure": "a calculated one from the Alexandria database"}, "values": {"magnetic_order": "antiferromagnetic", "kind_of_order_is_decided_in_this_method": true, "net_moment_μB_per_formula_unit": 0.0, "site_moments_μB": {"Mn": [2.58, -2.58], "Cr": [2.37, -2.37]}, "with_spin_orbit": {"sizes_of_spin_moments_μB": {"Mn": 2.58, "Cr": 2.37}}, "without_it_on_the_same_k_points": {"sizes_of_spin_moments_μB": {"Mn": 2.58, "Cr": 2.37}}, "list_of_orders": [{"order": "the ground state's order (spins opposed in none of the Cr–Mn pairs at 3.07 Å, all at 3.61 Å and none of the Mn–Mn pairs at 4.62 Å)", "energy_meV_per_magnetic_atom": -19.5}, {"order": "spins opposed in none of the Cr–Mn pairs at 3.07 Å, half at 3.61 Å and all of the Mn–Mn pairs at 4.62 Å", "energy_meV_per_magnetic_atom": -16.8}, {"order": "spins opposed in none of the Cr–Mn pairs at 3.07 Å, half at 3.61 Å and half of the Mn–Mn pairs at 4.62 Å", "energy_meV_per_magnetic_atom": -16.1}, {"order": "Cr opposed to Mn (spins opposed in all of the Cr–Mn pairs at 3.07 Å, all at 3.61 Å and none of the Mn–Mn pairs at 4.62 Å)", "energy_meV_per_magnetic_atom": -12.8}, {"order": "parallel spins", "energy_meV_per_magnetic_atom": 0}]}, "ground_state": {"method": "r²SCAN+U", "program": "dft", "energy_above_hull_meV_per_atom": 101}, "notes_on_the_results": {"notes": ["By their coarse meshes of k-points, the list's energies can be several meV off.", "Spins are parallel out to 3.07 Å, and opposed in all of the Cr–Mn pairs at 3.61 Å and in none of the Cr–Cr pairs at 4.62 Å. The spins form alternating (100) layers, 2.3 Å apart.", "This is the lowest state found from 21 collinear starts. The list's distances and energies, per Mn or Cr atom, are from rougher runs with fewer k-points, on the structure relaxed from parallel spins. With the two compared states relaxed and with the full k-points, this state lies 21 meV per Mn or Cr atom below parallel spins. The list leaves out further states, from −9.1 up.", "The electrons with a U may settle in several states, and this is the lowest that a search found in this cell."]}}